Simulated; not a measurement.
{"formula": "SrCuPuS3", "space_group": "Cmcm", "property": "magnetic ground state among collinear orders", "method": {"name": "r²SCAN", "program": "dft", "known_error": "On compounds of Ce, Yb and the actinides in our tests, it told rightly whether a magnet has a net moment or is an antiferromagnet in 29 of 41, and gave moments to 30 of 43 that have no magnetic order."}, "notes": ["The moments are spins alone, and a site's is that within a sphere whose radius is about 0.4 of its atom's shortest bond.", "A label such as S1 counts that element's sites, in the structure's order.", "The values with spin–orbit coupling rest on a further run, with no atom moved and the spins started along c. All the others leave it out. A small change in an actinide's spin doesn't show that the coupling matters little.", "A partly filled 5f shell has several states in r²SCAN, and a calculation can end in one that is up to 0.1 eV per atom above the lowest, with another gap and another ranking of the magnetic orders.", "The moments on plutonium are the spins alone, without the orbital moment, which opposes the spin and is usually as large or larger. The real moments on plutonium, and their order, may be quite different, or they may vanish. With five 5f electrons plutonium's real moment is about 1 μB at most, and with six it is zero, so a larger spin here doesn't mean a larger real moment.", "r²SCAN puts the filled 5f levels of plutonium too high and the empty ones too low, so the real gap may be much wider than r²SCAN's."], "caution": "Some of these results are doubtful; see the notes after them.", "structure": {"cell": {"a": 3.984, "b": 12.991, "c": 10.497}, "sites": [["Sr", "4c", 0, 0.251, 0.25], ["Cu", "4c", 0, 0.5277, 0.25], ["Pu", "4a", 0, 0, 0], ["S", "4c", 0, 0.9239, 0.25], ["S", "8f", 0, 0.3628, 0.5759]], "relaxed_in": "r²SCAN", "starting_structure": "a calculated one from the Alexandria database"}, "values": {"magnetic_order": "ferromagnetic", "kind_of_order_is_decided_in_this_method": false, "net_moment_μB_per_formula_unit": 5.0, "magnetisation_T": 0.43, "site_moments_μB": {"Pu": 4.73, "S1": -0.03, "S2": -0.04}, "with_spin_orbit": {"sizes_of_spin_moments_μB": {"Pu": 4.56}, "net_spin_moment_μB_per_formula_unit": 4.85}, "without_it_on_the_same_k_points": {"sizes_of_spin_moments_μB": {"Pu": 4.73}, "net_spin_moment_μB_per_formula_unit": 5.0}, "list_of_orders": [{"order": "parallel spins", "energy_meV_per_magnetic_atom": 0}, {"order": "spins opposed in none of the Pu–Pu pairs at 3.98 Å, none at 5.25 Å and all at 6.79 Å", "energy_meV_per_magnetic_atom": 0.1}, {"order": "spins opposed in none of the Pu–Pu pairs at 3.98 Å, half at 5.25 Å and all at 6.79 Å", "energy_meV_per_magnetic_atom": 4.9}, {"order": "spins opposed in none of the Pu–Pu pairs at 3.98 Å, half at 5.25 Å and none at 6.79 Å", "energy_meV_per_magnetic_atom": 5.4}, {"order": "spins opposed in all of the Pu–Pu pairs at 3.98 Å, none at 5.25 Å and half at 6.79 Å", "energy_meV_per_magnetic_atom": 14.2}]}, "ground_state": {"method": "r²SCAN", "program": "dft", "energy_above_hull_meV_per_atom": 0}, "notes_on_the_results": {"notes": ["By their coarse meshes of k-points, the list's energies can be several meV off.", "In a separate calculation of its elastic constants at 0 K, a strain lowered the structure's energy, so it came out mechanically unstable. These values are for it undistorted.", "The magnetic order is undecided, since the lowest states are too close to rank with confidence. One of them has opposed spins and no net moment, and the values are for another.", "This is the lowest state found from ten collinear starts. The list's distances and energies, per Pu, are from rougher runs with fewer k-points, on the structure relaxed from parallel spins. With the full k-points, and relaxed only where that promised a gain, the best other state lies 0.4 meV per Pu higher. The gap depends on the order: in r²SCAN and on the same k-points, another state, with opposed spins and no net moment, has a gap that is 0.05 eV wider. The list leaves out further states, from +7.2 up."]}}